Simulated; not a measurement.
{"formula": "K4CeBi3S8", "space_group": "R-3m", "property": "relaxed structure and formation energy", "method": {"name": "r²SCAN+rVV10", "program": "dft", "known_error": "On compounds with a large volume per atom in our tests, it missed measured formation enthalpies by 0.06 eV per atom and volumes by 1.7% on average."}, "notes": ["A learned potential took the relaxation's first steps, and DFT finished it. No distortion of lower symmetry was looked for, except any that an order of spins or orbitals brings, so the crystal may be unstable against one.", "The hull is built from a list of measured and predicted phases of these elements, in the same method. Most of those were relaxed by a learned potential and then loosely by DFT, which in a few left the potential's cell as it was.", "Without spin–orbit coupling, which lowers free atoms of Tl, Pb, Bi and Po, the cohesive energy is too high.", "A label such as K1 counts that element's sites, in the structure's order.", "The formation energy is relative to bcc K, fcc Ce, rhombohedral Bi and orthorhombic S₈.", "Our list of phases has no other structure of this formula, so none was compared.", "r²SCAN leaves the 4f electron of trivalent Ce at the Fermi level, which can make an insulator a metal. A partly filled 4f shell has several states in r²SCAN, and a calculation can end in one that is up to 0.1 eV per atom above the lowest.", "Beside the open 4f shell of trivalent Ce, Eu or Yb, the gap in r²SCAN+rVV10 usually opens at the 4f levels, and was 4 to 8 times too narrow in our tests on five oxides.", "r²SCAN+rVV10 can choose the wrong magnetic order, or give one to a crystal that really has none.", "The moment on Ce is the spin alone, without the orbital moment, which opposes the spin and is usually larger."], "caution": "Some of these results are doubtful; see the notes after them.", "structure": {"cell": {"a": 8.274, "c": 21.923}, "sites": [["K", "3a", 0, 0, 0], ["K", "9e", 0.5, 0, 0], ["Ce", "3b", 0, 0, 0.5], ["Bi", "9d", 0.5, 0, 0.5], ["S", "6c", 0, 0, 0.2381], ["S", "18h", 0.1673, 0.8327, 0.571]], "relaxed_in": "r²SCAN+rVV10", "before_relaxation": {"source": "a calculated one from the Alexandria database", "space_group": "R-3m", "cell": {"a": 8.367, "c": 22.195}, "sites": [["K", "3a", 0, 0, 0], ["K", "9e", 0.5, 0, 0], ["Ce", "3b", 0, 0, 0.5], ["Bi", "9d", 0.5, 0, 0.5], ["S", "6c", 0, 0, 0.2368], ["S", "18h", 0.1658, 0.8342, 0.5696]]}}, "values": {"formation_energy_eV_per_atom": -1.253, "energy_above_hull_meV_per_atom": 1, "cohesive_energy_eV_per_atom": 3.77, "band_gap_eV": 0.38, "density_g_per_cm3": 4.52, "volume_Å3_per_atom": 27.08, "magnetic_order": "ferromagnetic", "kind_of_order_is_decided_in_this_method": false, "net_moment_μB_per_formula_unit": 1.0, "dimensions_of_bonding": 3, "is_polar": false, "nearest_neighbours_Å": {"Bi–S": 2.85, "Ce–S": 2.86, "K–S": 3.17}, "neighbours": {"K1": "6 S at 3.17 Å [KS₆ octahedron, angles 81 to 99°]", "K2": "6 S (2 at 3.17 and 4 at 3.18 Å) [KS₆ octahedron, angles 81 to 99°]", "Ce": "6 S at 2.86 Å [CeS₆ octahedron, angles 87 to 93°]", "Bi": "6 S (4 at 2.85 and 2 at 2.86 Å) [BiS₆ octahedron, angles 87 to 93°]", "S1": "3 Bi at 2.86 Å and 3 K at 3.17 Å", "S2": "2 Bi at 2.85 Å, 1 Ce at 2.86 Å and 3 K (1 at 3.17 and 2 at 3.18 Å)"}, "lowest_mixture_of_other_formulas": [{"formula": "K3CeBi2S6", "space_group": "C2/m", "share_of_atoms": 0.75, "formation_energy_eV_per_atom": -1.354, "structure_is_from": "Alexandria"}, {"formula": "KBiS2", "space_group": "R-3m", "share_of_atoms": 0.25, "formation_energy_eV_per_atom": -0.952, "structure_is_from": "the Materials Project"}], "energy_above_that_mixture_meV_per_atom": 1}, "notes_on_the_results": {"notes": ["Another state ties with parallel spins, which are shown by convention.", "Through its 6 S, Ce shares edges with 6 Bi. Through its 6 S, Bi shares edges with 2 Ce and 4 Bi. That count leaves out K.", "The relaxed crystal is itself among the listed phases, one from Alexandria.", "The magnetic order is undecided, since the lowest states are too close to rank with confidence.", "The magnetic order is in doubt, since the runs that ranked the orders may have filled the orbitals differently.", "An earlier run with moments ended about 20 meV per atom below the ground state that is given, in a state of the electrons that the final runs didn't find again. So the crystal's energy is probably too high by about that, and the differences between its magnetic orders are in doubt.", "Whether the band gap is direct is left open, since the calculated cell is nearly 4 copies of a smaller one, whose bands it folds together. The calculation leaves out spin–orbit coupling, which may narrow or close its gap. In our tests on 266 insulators with bismuth, it took 0.45 eV off the gap in the median, and up to 1.7.", "Its bands and formation energy have no values with spin–orbit coupling, since the further runs for that didn't find the crystal's gap again, even without the coupling. In r²SCAN+rVV10 their gaps are none with it and 0.07 eV without it, on their own k-mesh."]}, "run_times": {"relaxation_and_ground_state": ["The learned potential PET-MAD, first guess at the structure, which DFT may not use (16 atoms): 11 s on 4 vCPUs (AMD EPYC).", "r²SCAN+rVV10 single point, 3 runs (16 atoms): from 23 s (50 k-points, light settings) to 34 s (3×3×3 k-mesh, spin-polarised) on 4 vCPUs (AMD EPYC), summing to 85 s.", "r²SCAN+rVV10 single point, 9 runs (spin-polarised): from 30 s (16 atoms, 4×4×4 k-mesh, light settings) to 32 min (32 atoms, 48 k-points) on 16 vCPUs (Intel Xeon), summing to 60 min.", "r²SCAN+rVV10 relaxation, 2 runs (spin-polarised): 1.8 min (16 atoms, 108 k-points, 6 steps) and 4.5 min (32 atoms, 24 k-points, 2 steps) on 16 vCPUs.", "r²SCAN+rVV10 relaxation (32 atoms, 24 k-points, spin-polarised, 2 steps): 3.5 min on 32 vCPUs (AMD EPYC).", "r²SCAN+rVV10 single point with band energies, 4 runs (16 atoms, spin-polarised): from 27 s (3×3×3 k-mesh, bands at 13 k-points) to 55 s (108 k-points, bands at 43 k-points) on 16 vCPUs (Intel Xeon), summing to 2.8 min.", "r²SCAN+rVV10+SOC single point with band energies (16 atoms, 3×3×3 k-mesh, bands at 13 k-points): 2.8 min on 16 vCPUs (Intel Xeon).", "Together these used 21 vCPU-hours."]}}